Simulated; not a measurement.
{"material": "amorphous Nb₂O₅", "defect": "Si in place of Nb", "method": "These results are calculated by density functional theory, in the hybrid HSE06 unless a key names another functional. The film is modelled by 6 periodic cells, with no surface, which were chosen from 8 for a low energy and a wide gap. First the learned potential PET-MAD-S 1.6 quenched them from the melt at about 60 K/ps, with springs to keep hot anions from pairing. r²SCAN then aged each by keeping whichever of over 100 local disturbances lowered it, and r²SCAN+rVV10 relaxed it to zero stress. Plain r²SCAN then relaxed its atoms once more. Each site is a random Nb atom of a cell. The film only relaxes about the defect, and isn't melted or annealed with it, so an impurity that was there during growth may be bonded otherwise. Our plane-wave PAW DFT code relaxed each charge at fixed volume and spin, first in r²SCAN (500 eV) from distorted starts and from the neighbouring charges' structures, and then in HSE06 (450 eV) from the best of those, at Γ. Spin–orbit coupling and zero-point motion are left out. Charged cells have Kumagai and Oba's correction, and vertical levels that of Gake et al., both in our own code, with the film's dielectric constants from perturbation theory in r²SCAN, at Γ in one to three of its cells.", "known_error": "In our tests, mostly on vacancies, H and main-group guests in oxides and nitrides, a site's thermodynamic level in HSE06 moved by 0.05 eV in VASP at the same structures (root mean square), by 0.2 in a cell four times as large, and by 0.2 with 60% more starts, which moved a mean of six sites by 0.1. Most hardly moved, and a few by 1 eV or more. Those starts moved HSE06's vertical levels by 0.4 eV, and formation energies in both HSE06 and r²SCAN by 0.2, apart from two sites in Si₃N₄. Where we compared them, HSE06's gaps of such cells lay from about 1.5 eV under measured ones (SiO₂ and AlN) to about 1 over (Nb₂O₅), so whether a level near an edge is in a real film's gap isn't settled.", "check_against_measurements": "In HSE06, eleven vertical levels in amorphous oxides were 0.9 eV from measured absorption, photoemission and detrapping energies (root mean square), which misses our bar of 0.6, though an absorption also has the attraction that these leave out. The error in a change was 1.2 eV, against 2.1 for predicting none. HSE06's thermodynamic levels in two silicate glasses failed against redox potentials in melts: under 80% of pairs were in order, and changes were worse than predicting none. A melt compensates each charge and these cells don't, and the errors follow the defect's charge, by about 1 eV for each unit.", "warnings": ["Some of these results are doubtful; see the notes after them."], "definitions": "A level is the Fermi level at which two relaxed charges are equal in energy, whatever barrier lies between them. A vertical level keeps the atoms of its first charge, and has no attraction between electron and hole. Each method's edges are its own highest filled and lowest empty levels of the same cell with nothing added. They can be tail states, and they and the film's own traps can lie on the miscoordinated atoms that a fast quench leaves. U is the level at which a charge gains an electron less that at which it loses one. It is given only at sites where every carrier is on or beside the defect, and the spin on the Si changes in both steps with no bond between anions made or broken, so its mean needn't be the difference of the mean levels. A carrier counts as spread if under about half of it lies in a sphere of 15 atoms' volume. So small a cell can't hold a shallow, hydrogen-like state. A state with no unpaired electron is spin-restricted. Each method has its own state of each charge, which is the lowest that it found, except that one with a spread carrier has to be 0.7 eV lower to count, and one with a carrier trapped elsewhere 0.5 eV. Charges that weren't tried can be lower, as the film itself can trap further carriers. A bond is any contact within 0.45 Å of the covalent radii's sum that no third atom bridges at over 80°. Formation energies have the Fermi level at the method's own valence edge, and exchange atoms with Si and bcc Nb. They leave out what the glass itself gained, where undoing the defect shows a gain. If the Si held all the change, its formal valence would be the charge plus 5. An atom's spin or share is that in its Voronoi cell.", "charges_tried": ["0", "−1", "−2", "−3"], "site": "4 of 6", "place_angstrom": [1.86, 1.75, 8.07], "bonds_of_the_Nb_that_was_there_in_r2scan": "O at 1.86, O at 1.93, O at 1.94, O at 1.99, O at 2.16, O at 2.24 Å", "the_host_cells_atoms_by_number_of_bonds_in_r2scan": {"Nb": {"5": 10, "6": 20}, "O": {"2": 56, "3": 18, "4": 1}}, "structure_before_relaxing_made_from_the_r2scan_host": {"lattice_angstrom": [[11.146, -0.055, -0.08], [-0.055, 11.798, -0.099], [-0.082, -0.099, 11.873]], "positions_angstrom": {"Nb1": [10.47, 2.58, 9.52], "Nb2": [3.68, 3.13, -0.03], "Nb3": [6.65, 0.6, 6.44], "Nb4": [0.26, 9.41, 7.47], "Nb5": [9.34, 5.57, 2.59], "Nb6": [10.39, 7.79, 9.98], "Nb7": [5.37, 7.51, 9.48], "Nb8": [9.34, 8.76, 0.7], "Nb9": [3.93, 10.33, 2.14], "Nb10": [6.55, 10.57, 11.23], "Nb11": [3.1, 10.38, 9.17], "Nb12": [10.72, 11.57, 2.55], "Nb13": [5.12, 1.11, 9.78], "Nb14": [1.64, 2.27, 4.47], "Nb15": [2.14, 8.48, 4.59], "Nb16": [8.11, 5.39, 8.42], "Nb17": [5.87, 4.78, 1.79], "Nb18": [5.63, 8.73, 5.91], "Nb19": [1.47, 5.82, 3.43], "Nb20": [4.78, 4.15, 8.22], "Nb21": [3.64, 6.84, 0.79], "Nb22": [1.7, 0.52, 11.79], "Nb23": [6.46, 5.13, 5.18], "Nb24": [0.69, 5.01, 11.75], "Nb25": [6.64, 7.96, 3.22], "Nb26": [9.17, 11.28, 8.78], "Nb27": [8.69, 2.43, 3.81], "Nb28": [9.97, 0.53, 5.99], "Nb29": [5.19, 1.92, 3.35], "O30": [2.79, 11.34, 1.15], "O31": [0.78, 3.27, 8.57], "O32": [10.88, 1.05, 7.68], "O33": [3.73, 1.15, 11.25], "O34": [7.71, 8.61, 1.93], "O35": [5.5, 10.5, 0.78], "O36": [5.22, 9.15, 3.36], "O37": [7.05, 2.05, 2.93], "O38": [9.3, 6.78, 8.54], "O39": [10.98, 8.51, 11.62], "O40": [3.54, 8.6, 1.35], "O41": [7.61, 10.67, 9.28], "O42": [3.34, 0.56, 8.66], "O43": [4.88, 2.85, 1.57], "O44": [8.71, 8.02, 10.79], "O45": [10.67, 11.26, 4.52], "O46": [3.74, 8.68, 8.97], "O47": [4.46, 7.05, 11.06], "O48": [5.46, 6.65, 2.04], "O49": [0.68, 8.82, 5.71], "O50": [0.25, 0.19, 0.81], "O51": [9.5, 3.63, 2.65], "O52": [5.95, 8.1, 7.56], "O53": [1.2, 4.05, 4.24], "O54": [2.27, 4.12, 11.06], "O55": [5.87, 1.33, 8.02], "O56": [7.53, 4.72, 1.22], "O57": [9.52, 0.96, 10.0], "O58": [4.6, 4.92, 0.31], "O59": [10.79, 3.33, 11.17], "O60": [5.64, 4.2, 3.63], "O61": [5.65, 6.83, 4.95], "O62": [2.4, 6.55, 4.9], "O63": [10.42, 2.09, 4.99], "O64": [6.57, 4.01, 8.55], "O65": [7.74, 6.12, 3.52], "O66": [3.76, 8.74, 5.72], "O67": [7.66, 5.62, 6.64], "O68": [9.22, 3.83, 8.86], "O69": [1.75, 1.43, 6.16], "O70": [8.4, 0.6, 7.42], "O71": [2.17, 2.29, 0.83], "O72": [9.35, 0.8, 2.59], "O73": [4.86, 10.95, 9.82], "O74": [3.19, 3.01, 7.8], "O75": [5.92, 10.69, 6.22], "O76": [4.64, 3.03, 10.05], "O77": [1.69, 10.52, 7.75], "O78": [6.51, 0.75, 10.94], "O79": [1.98, 6.66, 0.03], "O80": [2.07, 10.57, 10.63], "O81": [9.48, 6.91, 1.29], "O82": [2.92, 5.59, 2.27], "O83": [1.12, 1.07, 3.18], "O84": [2.67, 10.02, 3.59], "O85": [4.35, 5.82, 8.65], "O86": [4.84, 0.18, 3.02], "O87": [6.87, 6.36, 9.53], "O88": [1.31, 7.75, 3.05], "O89": [8.31, 10.37, 0.1], "O90": [0.3, 5.17, 1.65], "O91": [8.21, 0.77, 5.09], "O92": [1.15, 1.26, 10.05], "O93": [5.22, 4.37, 6.32], "O94": [7.29, 8.69, 4.86], "O95": [10.28, 9.82, 2.03], "O96": [6.2, 8.87, 10.42], "O97": [3.42, 2.43, 4.03], "O98": [10.58, 6.01, 3.82], "O99": [10.81, 5.98, 10.52], "O100": [10.35, 9.77, 9.21], "O101": [9.87, 10.46, 6.92], "O102": [5.71, 1.64, 5.25], "O103": [7.9, 3.68, 4.92], "O104": [0.57, 7.92, 8.5], "Si105": [1.86, 1.75, 8.07]}}, "gap_in_hse06_ev": 4.3, "gap_in_r2scan_ev": 3.21, "levels": [{"charges": "0/−1", "above_valence_edge_in_hse06_ev": 1.24, "below_conduction_edge_in_hse06_ev": 3.06, "above_valence_edge_in_r2scan_ev": 0.56, "notes_on_hse06": ["Here a carrier lies mainly on the film's atoms beyond the defect's first neighbours at charge 0, in a trap that the film has anyway or that the defect made."]}, {"charges": "−1/−2", "above_valence_edge_in_hse06_ev": 4.1, "below_conduction_edge_in_hse06_ev": 0.2, "above_valence_edge_in_r2scan_ev": 3.21, "notes_on_hse06": ["Here a carrier lies mainly on the film's atoms beyond the defect's first neighbours at charge −2, in a trap that the film has anyway or that the defect made."]}, {"charges": "−2/−3", "above_valence_edge_in_hse06_ev": 4.05, "below_conduction_edge_in_hse06_ev": 0.25, "notes_on_hse06": ["Here a carrier lies mainly on the film's atoms beyond the defect's first neighbours at charge −2 and −3, in a trap that the film has anyway or that the defect made."]}, {"charges": "−1/−3", "above_valence_edge_in_hse06_ev": 4.07, "below_conduction_edge_in_hse06_ev": 0.23, "notes_on_hse06": ["Here a carrier lies mainly on the film's atoms beyond the defect's first neighbours at charge −3, in a trap that the film has anyway or that the defect made."]}], "states_in_hse06": [{"charge": "0", "unpaired_electrons": 1, "carriers": "some trapped elsewhere in the film", "lowest_of_the_charges_tried_at_fermi_levels": "below 1.24 eV", "formation_energy_in_r2scan_ev": 2.13, "bonds_of_the_added_Si": "O at 1.61, O at 1.62, O at 1.63, O at 1.65 Å", "atoms_with_most_spin": [{"atom": "O87", "spin": 0.85, "from_the_added_atom_angstrom": 6.5, "bonds": "Nb at 2.07, Nb at 2.17 Å"}], "other_minima": [{"uncorrected_energy_over_this_in_hse06_ev": 0.18, "unpaired_electrons": 1}, {"uncorrected_energy_over_this_in_hse06_ev": 1.06, "unpaired_electrons": 1, "carriers": "on or beside the defect"}], "unpaired_electrons_tried_in_either_method": [1], "starts": {"HSE06": 3, "r²SCAN": 9}, "largest_force_ev_per_angstrom": 0.018, "relaxed_positions_of_atoms_that_moved_over_0.15_angstrom": {"Nb1": [10.66, 2.43, 9.32], "Nb3": [6.47, 0.58, 6.42], "Nb7": [5.19, 7.68, 9.43], "Nb11": [3.02, 10.58, 9.09], "Nb16": [8.35, 5.35, 8.32], "Nb20": [4.98, 4.24, 8.33], "Nb28": [9.73, 0.41, 6.0], "O31": [1.15, 2.75, 8.5], "O32": [10.5, 0.97, 7.65], "O41": [7.69, 10.73, 9.45], "O42": [3.17, 0.8, 8.56], "O45": [10.54, 11.16, 4.6], "O46": [3.67, 8.82, 9.01], "O50": [0.32, 0.11, 1.06], "O57": [9.4, 1.1, 9.9], "O59": [10.81, 3.49, 10.87], "O63": [10.27, 1.98, 5.04], "O64": [6.8, 4.17, 8.75], "O67": [7.91, 5.62, 6.58], "O68": [9.56, 3.84, 8.54], "O69": [1.97, 1.64, 6.26], "O70": [8.15, 0.23, 7.35], "O73": [4.8, 11.09, 9.65], "O74": [3.51, 3.23, 7.68], "O75": [5.67, 10.72, 6.18], "O80": [2.08, 10.72, 10.56], "O83": [1.11, 0.93, 3.43], "O87": [6.96, 6.42, 9.41], "O91": [8.02, 0.8, 5.11], "O92": [0.78, 1.21, 10.5], "O93": [5.51, 4.41, 6.46], "O99": [10.86, 6.14, 10.52], "Si105": [2.43, 2.04, 7.77]}}, {"charge": "−1", "unpaired_electrons": 0, "lowest_of_the_charges_tried_at_fermi_levels": "above 1.24 eV and below 4.07 eV", "formation_energy_in_r2scan_ev": 2.7, "correction_included_in_hse06_ev": 0.17, "bonds_of_the_added_Si": "O at 1.61, O at 1.63, O at 1.64, O at 1.64 Å", "unpaired_electrons_tried_in_either_method": [0], "starts": {"HSE06": 1, "r²SCAN": 7}, "largest_force_ev_per_angstrom": 0.028, "relaxed_positions_of_atoms_that_moved_over_0.15_angstrom": {"Nb1": [10.65, 2.46, 9.31], "Nb3": [6.47, 0.58, 6.4], "Nb16": [8.29, 5.34, 8.34], "Nb20": [4.95, 4.24, 8.33], "Nb28": [9.74, 0.41, 5.98], "O31": [1.16, 2.74, 8.49], "O32": [10.48, 1.0, 7.63], "O41": [7.7, 10.75, 9.45], "O42": [3.19, 0.8, 8.56], "O45": [10.53, 11.17, 4.58], "O50": [0.33, 0.08, 1.04], "O52": [5.85, 8.23, 7.53], "O57": [9.4, 1.11, 9.89], "O59": [10.83, 3.49, 10.86], "O63": [10.27, 1.99, 5.02], "O64": [6.77, 4.08, 8.68], "O67": [7.88, 5.63, 6.6], "O68": [9.53, 3.84, 8.55], "O69": [1.94, 1.62, 6.27], "O70": [8.15, 0.2, 7.33], "O73": [4.81, 11.09, 9.67], "O74": [3.51, 3.21, 7.64], "O75": [5.65, 10.73, 6.12], "O83": [1.11, 0.94, 3.41], "O87": [6.91, 6.5, 9.35], "O91": [8.03, 0.81, 5.09], "O92": [0.77, 1.19, 10.49], "O93": [5.48, 4.45, 6.43], "O99": [10.88, 6.15, 10.55], "Si105": [2.43, 2.02, 7.78]}}, {"charge": "−2", "unpaired_electrons": 1, "carriers": "some trapped elsewhere in the film", "formation_energy_in_r2scan_ev": 5.9, "correction_included_in_hse06_ev": 0.4, "bonds_of_the_added_Si": "O at 1.61, O at 1.63, O at 1.64, O at 1.64 Å", "atoms_with_most_spin": [{"atom": "Nb9", "spin": 0.46, "from_the_added_atom_angstrom": 6.8, "bonds": "O at 1.79, O at 1.98, O at 2.01, O at 2.06, O at 2.10, O at 2.15 Å"}, {"atom": "Nb10", "spin": 0.13, "from_the_added_atom_angstrom": 6.3, "bonds": "O at 1.83, O at 1.85, O at 1.88, O at 2.05, O at 2.12, O at 2.38 Å"}], "unpaired_electrons_tried_in_either_method": [1], "starts": {"HSE06": 2, "r²SCAN": 13}, "largest_force_ev_per_angstrom": 0.026, "relaxed_positions_of_atoms_that_moved_over_0.15_angstrom": {"Nb1": [10.66, 2.46, 9.33], "Nb3": [6.48, 0.57, 6.4], "Nb16": [8.29, 5.35, 8.36], "Nb20": [4.96, 4.23, 8.31], "Nb28": [9.75, 0.41, 5.99], "O31": [1.17, 2.75, 8.51], "O32": [10.49, 1.0, 7.65], "O41": [7.7, 10.78, 9.44], "O42": [3.19, 0.79, 8.56], "O45": [10.55, 11.16, 4.58], "O50": [0.3, 0.09, 1.03], "O57": [9.41, 1.12, 9.9], "O59": [10.85, 3.49, 10.88], "O63": [10.28, 1.99, 5.03], "O64": [6.77, 4.07, 8.67], "O66": [3.71, 8.59, 5.7], "O67": [7.87, 5.63, 6.61], "O68": [9.53, 3.85, 8.58], "O69": [1.92, 1.6, 6.28], "O70": [8.16, 0.22, 7.33], "O73": [4.82, 11.08, 9.67], "O74": [3.51, 3.2, 7.62], "O75": [5.66, 10.72, 6.13], "O83": [1.1, 0.94, 3.4], "O87": [6.92, 6.47, 9.39], "O91": [8.04, 0.79, 5.09], "O92": [0.78, 1.18, 10.49], "O93": [5.47, 4.44, 6.42], "O95": [10.18, 9.77, 2.14], "O99": [10.83, 6.12, 10.56], "Si105": [2.43, 2.02, 7.78]}}, {"charge": "−3", "unpaired_electrons": 2, "carriers": "some trapped elsewhere in the film", "lowest_of_the_charges_tried_at_fermi_levels": "above 4.07 eV", "correction_included_in_hse06_ev": 0.57, "bonds_of_the_added_Si": "O at 1.61, O at 1.63, O at 1.63, O at 1.64 Å", "atoms_with_most_spin": [{"atom": "Nb29", "spin": 0.59, "from_the_added_atom_angstrom": 5.2, "bonds": "O at 1.78, O at 1.99, O at 1.99, O at 2.02, O at 2.08, O at 2.43 Å"}, {"atom": "Nb9", "spin": 0.41, "from_the_added_atom_angstrom": 6.8, "bonds": "O at 1.79, O at 1.98, O at 2.00, O at 2.04, O at 2.10, O at 2.16 Å"}, {"atom": "Nb10", "spin": 0.15, "from_the_added_atom_angstrom": 6.3, "bonds": "O at 1.84, O at 1.84, O at 1.89, O at 2.04, O at 2.12, O at 2.37 Å"}, {"atom": "Nb3", "spin": 0.12, "from_the_added_atom_angstrom": 4.5, "bonds": "O at 1.81, O at 1.83, O at 1.93, O at 1.97, O at 2.06 Å"}], "other_minima": [{"uncorrected_energy_over_this_in_hse06_ev": 0.07, "unpaired_electrons": 0}], "unpaired_electrons_tried_in_either_method": [0, 2], "starts": {"HSE06": 4, "r²SCAN": 31}, "largest_force_ev_per_angstrom": 0.024, "relaxed_positions_of_atoms_that_moved_over_0.15_angstrom": {"Nb1": [10.68, 2.47, 9.34], "Nb3": [6.49, 0.58, 6.4], "Nb16": [8.3, 5.36, 8.36], "Nb20": [4.97, 4.22, 8.31], "Nb28": [9.78, 0.46, 5.98], "O31": [1.2, 2.77, 8.53], "O32": [10.52, 1.01, 7.67], "O41": [7.71, 10.81, 9.43], "O42": [3.2, 0.8, 8.57], "O45": [10.52, 11.16, 4.57], "O50": [0.3, 0.07, 1.02], "O57": [9.42, 1.14, 9.92], "O59": [10.85, 3.5, 10.89], "O64": [6.79, 4.07, 8.68], "O67": [7.89, 5.63, 6.62], "O68": [9.55, 3.86, 8.58], "O69": [1.89, 1.59, 6.31], "O70": [8.2, 0.28, 7.33], "O73": [4.82, 11.09, 9.69], "O74": [3.53, 3.19, 7.61], "O75": [5.69, 10.71, 6.11], "O83": [1.09, 0.92, 3.39], "O87": [6.93, 6.47, 9.38], "O91": [8.06, 0.81, 5.07], "O92": [0.79, 1.18, 10.49], "O93": [5.49, 4.44, 6.43], "O99": [10.86, 6.14, 10.53], "Si105": [2.44, 2.02, 7.78]}}], "notes_on_the_results": {"warnings": ["A later check found that this learned potential's quench tends to leave Nb₂O₅ too open. We haven't tested how that affects the defects."]}}